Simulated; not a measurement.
{"formula": "MgCoCrS4", "space_group": "Imma", "property": "Bader charges", "method": {"name": "r²SCAN, with Bader's analysis of the density", "program": "our DFT code", "known_error": "In our tests on over 100 crystals, our DFT code's and VASP's mean charges of an element differed by 0.01 e in the median, and by about 0.3 e at most, in perchlorates, where our DFT code's match a calculation with all the electrons."}, "notes": ["Sites are numbered by element in the order of the structure's list, and are given only where an element's atoms differ by 0.05 e or more.", "A Bader charge is not an oxidation state: in a salt it's usually smaller, and in an alloy it also counts how the atoms share the space.", "Our own script averages the atoms' charges, and gives any maximum of the density on a bond between two like atoms of a non-metal or metalloid to those atoms.", "The remaining notes are on the crystal's structure and ground state.", "r²SCAN can choose the wrong magnetic order, or give one to a crystal that really has none."], "caution": "The crystal's structure or ground state is in some doubt; see the notes after the results.", "values": {"mean_charges_e": {"Mg": 1.67, "Co": 0.88, "Cr": 1.42, "S": -0.99}, "charges_of_unlike_sites_e": {"S1": -0.94, "S2": -1.04}, "mean_basin_volumes_Å3": {"Mg": 6.3, "Co": 9.6, "Cr": 9.7, "S": 24.6}}, "structure": {"cell": {"a": 7.029, "b": 7.069, "c": 9.991}, "sites": [["Mg", "4e", 0, 0.25, 0.6246], ["Co", "4c", 0.25, 0.25, 0.25], ["Cr", "4a", 0, 0, 0], ["S", "8h", 0, 0.0373, 0.2403], ["S", "8i", 0.2283, 0.25, 0.0202]], "relaxed_in": "r²SCAN", "starting_structure": "a calculated one from the Materials Project"}, "ground_state": {"method": "r²SCAN", "program": "our DFT code", "energy_above_hull_meV_per_atom": 62, "magnetic_order": "antiferromagnetic"}, "notes_on_the_results": {"notes": ["The remaining notes are on the crystal's structure and ground state.", "Without a U, the gap in r²SCAN of a compound with moments on an open d shell can be several times too narrow."]}, "run_times": {"this_property": ["Our DFT code, r²SCAN single point with Bader charges (28 atoms, 90 k-points, spin-polarised): 53 s on 16 vCPUs (AMD EPYC)."]}}